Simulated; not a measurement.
{"formula": "Ni8Ga2B", "space_group": "Immm", "property": "plasma frequency and Fermi velocity", "method": {"name": "r²SCAN", "program": "The DFT code and BoltzTraP2 26.3.1", "known_error": "In our tests on 28 metals, its plasma frequencies missed the measured ones by 13% in the median and were mostly too high, most of all in the magnets Fe and FeSn, at 1.7 and 2.6 times the measured."}, "notes": ["BoltzTraP2 interpolated the bands from 14590 irreducible k-points. The sums over the Fermi surface are at 300 K, without spin–orbit coupling. The plasma frequency is Drude's, unscreened. All electrons are taken to have one mean free path λ, which isn't calculated. Correlations that make electrons heavier are left out.", "These are the figures of the magnetic order that is given, and can change much with that order."], "caution": "The crystal's structure or ground state is in some doubt; see the notes after the results.", "structure": {"cell": {"a": 3.986, "b": 5.035, "c": 11.717}, "sites": [["Ni", "4g", 0, 0.2457, 0], ["Ni", "4i", 0, 0, 0.1833], ["Ni", "8l", 0, 0.248, 0.3736], ["Ga", "4j", 0.5, 0, 0.3138], ["B", "2b", 0, 0.5, 0.5]], "relaxed_in": "r²SCAN", "starting_structure": "a calculated one from the Alexandria database"}, "values": {"plasma_frequency_eV": 3.26, "rms_fermi_velocity_1e5_m_per_s": 2.8, "resistivity_times_mean_free_path_1e-16_ohm_m2": 14.3, "lowest_plasma_frequency_eV": 2.78, "highest_plasma_frequency_eV": 3.97, "resistivity_times_mean_free_path_along_best_axis_1e-16_ohm_m2": 9.52, "resistivity_times_mean_free_path_along_worst_axis_1e-16_ohm_m2": 20.4}, "ground_state": {"method": "r²SCAN", "program": "dft", "energy_above_hull_meV_per_atom": 103, "magnetic_order": "antiferromagnetic"}, "notes_on_the_results": {"notes": ["The plasma frequency is 3.97 eV along a, 2.88 along b and 2.78 along c, with a root mean square of 3.26. On their own k-mesh, these sums have 0.55 states per eV and atom at the Fermi level.", "The resistivity times λ is 9.52 × 10⁻¹⁶ Ω m² along a, 17.8 along b and 20.4 along c, with a harmonic mean of 14.3.", "The remaining notes are on the crystal's structure and ground state.", "DFT often gives a metal weak moments that the real one lacks, so this one's may not be real."]}, "run_times": {"this_property": ["r²SCAN single point with band energies, 120 runs (22 atoms, 480 k-points, spin-polarised): from 43 s (bands at 247 k-points) to 4.1 min (bands at 248 k-points) on 16 vCPUs, summing to 3.6 h.", "BoltzTraP2, band interpolation and Boltzmann transport, 5 runs (22 atoms): from 10 s (38 bands, 165 irreducible k-points) to 63 s (38 bands, 2,652 irreducible k-points) on 4 vCPUs (Intel Xeon), summing to 1.9 min.", "BoltzTraP2, band interpolation and Boltzmann transport, 2 runs (22 atoms, 38 bands): 3.1 min (7,245 irreducible k-points) and 14 min (14,590 irreducible k-points) on 32 vCPUs.", "Together these used 66 vCPU-hours."]}}